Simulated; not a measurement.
{"material": "KNbO₃/SrZr₀.₂₅Ti₀.₇₅O₃ on SrTiO₃(001)", "family": "junctions of perovskite oxides", "design": {"substrate": "SrTiO3", "face": "001", "first": "KNbO3", "second": "SrZr0.25Ti0.75O3"}, "junction": "KNbO₃/SrZr₀.₂₅Ti₀.₇₅O₃ on SrTiO₃(001)", "structure": "perovskite", "substrate": "SrTiO₃", "face": "(001)", "method": {"program": "dft", "version": "0.2.0 for most permittivities and relaxations of superlattices", "settings": "PAW at 520 eV. Each layer is relaxed in r²SCAN as a strained bulk crystal. Its band edges are those of a dielectric-dependent hybrid, which is PBE0 with its share of exact exchange set once to the inverse of the layer's electronic permittivity in r²SCAN. r²SCAN adds the shifts from a finer k-mesh and from spin–orbit coupling. The potentials at the atoms of an r²SCAN superlattice line up the two layers, whose middles are held while the interfaces relax, and the barriers are the mean of its two interfaces'."}, "check_against_measurements": {"summary": "The barrier for holes was compared with five measured junctions (Schafranek et al., 2011; Treske et al., 2015; Baniecki et al., 2017; Kim et al., 2019; Hoffmann et al., 2026), which are too few for a verdict. Two of the five are photoemission values that their authors think 0.3 and 0.4 eV too small, and two more junctions were left out since laboratories disagree. Its mean error was 0.58 eV in a value, more than the measured values' mean size of 0.34 eV, and 0.43 eV in a change between two junctions, which beats predicting no change (0.73 eV) only through one of the five. Two barriers calculated as 1.1 eV were measured as 0.16 and 0.30 eV, and one calculated as −0.54 eV as 0.15 eV. HSE06, which hadn't been chosen beforehand, did better on the same five, with 0.37 eV in a value and 0.16 eV in a change. The barrier for electrons did worse than predicting no change, with a mean error of 1.2 eV on six junctions, whose values were derived from valence offsets and gaps, or from tunnelling fits that their authors call underestimates (Kim et al., 2017 and 2019; Cho et al., 2021). Alloys and the gaps are unchecked.", "properties": {"barrier for holes": {"bar": "missed, with too few cases, an error in a change of 0.43 eV, against a bar of 0.35 and 0.73 for predicting no change, and an error in a value of 0.58 eV, against a bar of 0.17", "least_change_taken_as_resolved": "0.75 eV"}}, "failed": {"barrier for electrons": "an error in a change of 0.83 eV, against a bar of 0.13 and 0.27 for predicting no change"}}, "warnings": "An alloy is one small ordered cell, the interfaces are undoped, and the atoms don't vibrate. Whether a layer could be grown, or would relax its strain, separate or take another structure, is untested. Each bulk layer keeps a centre of inversion, so a ferroelectric is calculated unpolarised. The superlattice's free planes can polarise. In five junctions with a titanate, barring their moves in the plane changed the r²SCAN line-up by up to 0.05 eV. Relaxed in the DFT code's r²SCAN, eleven alloys' lattice constants lay from 0.1% below to 0.8% above the interpolated ones, so an alloy's strains can be out by that much. Two B cations in equal amounts are in rock-salt order, whose gap may be far from a random alloy's. The layers share an AO plane at one interface and a BO₂ plane at the other, and the barriers are the mean of the two. Those planes leave no charge even where the cations' valences differ, so any electron gas is left out.", "definitions": "The barrier for electrons is the second layer's conduction edge less the first's, and that for holes is the first's valence edge less the second's. Of the four methods, the last is the result, and the only one that the check against measurements speaks of. The substrate only sets the lattice in the plane. Strain is positive under tension, against a lattice that in an alloy is interpolated linearly between calculated ones.", "barriers_from_the_first_layer_into_the_second_eV": {"r²SCAN": {"electrons": 0.436, "holes": 0.016}, "HSE06": {"electrons": 0.64, "holes": 0.009}, "dielectric-dependent hybrid": {"electrons": 0.624, "holes": 0.092}, "that hybrid with spin–orbit coupling": {"electrons": 0.662, "holes": 0.092}}, "calculated_alignment": "between straddling and staggered, as one barrier is under 0.1 eV", "layers": [{"material": "KNbO₃", "is_an_ordered_model_of_an_alloy": false, "strains_along_the_cell_vectors_in_the_plane_percent": [-2.26, -2.26], "principal_strains_in_the_plane_percent": [-2.26, -2.26], "strain_along_the_growth_percent": 0.91, "mean_bonds_A": {"Nb–O": 1.974}, "mean_B_O_B_angles_degrees": {"in the plane": 179.7, "across the plane": 179.9}, "electronic_permittivity_r2scan": 5.63, "share_of_exact_exchange": 0.178, "orbitals_of_the_edges_r2scan": {"valence": {"O 2p": 0.999}, "conduction": {"Nb 4d": 1.0}}, "gap_eV": {"r²SCAN": 2.002, "HSE06": 2.894, "dielectric-dependent hybrid": 3.028, "that hybrid with spin–orbit coupling": 2.983}, "structure_before_relaxing_A": {"symbols": ["O", "O", "O", "O", "O", "O", "O", "O", "O", "O", "O", "O", "Nb", "Nb", "Nb", "Nb", "K", "K", "K", "K"], "cell": [[5.524, 0.0, 0.0], [0.0, 5.524, 0.0], [0.0, 0.0, 8.102603]], "positions": [[1.2429, 1.5191, -0.202594], [4.0049, 1.2429, 0.202594], [1.5191, 4.2811, -0.202594], [4.2811, 4.0049, 0.202594], [0.276161, 0.0, 2.025651], [2.485839, 2.762, 2.025651], [1.2429, 1.5191, 4.253895], [4.0049, 1.2429, 3.848708], [1.5191, 4.2811, 4.253895], [4.2811, 4.0049, 3.848708], [-0.276161, 0.0, 6.076952], [3.038161, 2.762, 6.076952], [0.0, 0.0, 0.0], [2.762, 2.762, 0.0], [0.0, 0.0, 4.051302], [2.762, 2.762, 4.051302], [2.762, 0.0, 2.025651], [0.0, 2.762, 2.025651], [2.762, 0.0, 6.076952], [0.0, 2.762, 6.076952]]}, "structure_after_relaxing_A": {"symbols": ["O", "O", "O", "O", "O", "O", "O", "O", "O", "O", "O", "O", "Nb", "Nb", "Nb", "Nb", "K", "K", "K", "K"], "cell": [[5.524, 0.0, 0.0], [0.0, 5.524, 0.0], [0.0, 0.0, 8.064634]], "positions": [[1.378053, 1.383935, 8.0637], [4.140053, 1.378065, 0.000934], [1.383947, 4.145935, 8.0637], [4.145947, 4.140065, 0.000934], [0.001094, 0.00026, 2.016159], [2.760906, 2.76226, 2.016159], [1.378053, 1.383935, 4.033251], [4.140053, 1.378065, 4.031383], [1.383947, 4.145935, 4.033251], [4.145947, 4.140065, 4.031383], [5.522906, -0.00026, 6.048476], [2.763094, 2.76174, 6.048476], [0.0, -0.0, 0.0], [2.762, 2.762, 0.0], [0.0, -0.0, 4.032317], [2.762, 2.762, 4.032317], [2.762119, 2.6e-05, 2.016159], [-0.000119, 2.762026, 2.016159], [2.761881, -2.6e-05, 6.048476], [0.000119, 2.761974, 6.048476]]}}, {"material": "SrZr₀.₂₅Ti₀.₇₅O₃", "is_an_ordered_model_of_an_alloy": true, "strains_along_the_cell_vectors_in_the_plane_percent": [-1.29, -1.29], "principal_strains_in_the_plane_percent": [-1.29, -1.29], "strain_along_the_growth_percent": 1.5, "mean_bonds_A": {"Zr–O": 2.066, "Ti–O": 1.961}, "mean_B_O_B_angles_degrees": {"in the plane": 164.4, "across the plane": 180.0}, "electronic_permittivity_r2scan": 5.23, "share_of_exact_exchange": 0.191, "orbitals_of_the_edges_r2scan": {"valence": {"O 2p": 0.995}, "conduction": {"Ti 3d": 0.998}}, "gap_eV": {"r²SCAN": 2.454, "HSE06": 3.543, "dielectric-dependent hybrid": 3.744, "that hybrid with spin–orbit coupling": 3.737}, "structure_before_relaxing_A": {"symbols": ["O", "O", "O", "O", "O", "O", "O", "O", "O", "O", "O", "O", "Zr", "Ti", "Ti", "Ti", "Sr", "Sr", "Sr", "Sr"], "cell": [[5.524, 0.0, 0.0], [0.0, 5.524, 0.0], [0.0, 0.0, 7.97573]], "positions": [[1.2429, 1.5191, -0.199392], [4.0049, 1.2429, 0.199392], [1.5191, 4.2811, -0.199392], [4.2811, 4.0049, 0.199392], [0.276202, 0.0, 1.993933], [2.485798, 2.762, 1.993933], [1.2429, 1.5191, 4.187257], [4.0049, 1.2429, 3.788473], [1.5191, 4.2811, 4.187257], [4.2811, 4.0049, 3.788473], [-0.276202, 0.0, 5.981798], [3.038202, 2.762, 5.981798], [0.0, 0.0, 0.0], [2.762, 2.762, 0.0], [0.0, 0.0, 3.987865], [2.762, 2.762, 3.987865], [2.762, 0.0, 1.993933], [0.0, 2.762, 1.993933], [2.762, 0.0, 5.981798], [0.0, 2.762, 5.981798]]}, "structure_after_relaxing_A": {"symbols": ["O", "O", "O", "O", "O", "O", "O", "O", "O", "O", "O", "O", "Zr", "Ti", "Ti", "Ti", "Sr", "Sr", "Sr", "Sr"], "cell": [[5.524, 0.0, 0.0], [0.0, 5.524, 0.0], [-3e-06, -6.4e-05, 8.032867]], "positions": [[1.136421, 1.719562, 8.032542], [3.804376, 1.136423, 0.000415], [1.719621, 4.387513, 8.032452], [4.387575, 3.804374, 0.000325], [0.000551, -8.6e-05, 2.076974], [2.761476, 2.762093, 2.030504], [1.470504, 1.292561, 4.016728], [4.231402, 1.47047, 4.016021], [1.292595, 4.053466, 4.016846], [4.053493, 4.231375, 4.016139], [5.523446, 2.3e-05, 5.955893], [2.76252, 2.761844, 6.002363], [0.0, -0.0, 0.0], [2.762, 2.762, 0.0], [-2e-06, -3.2e-05, 4.016433], [2.761998, 2.761968, 4.016433], [2.761922, -6e-05, 2.084478], [7.1e-05, 2.761968, 2.084469], [2.762074, -4e-06, 5.948389], [-7.5e-05, 2.761968, 5.948398]]}}], "superlattice": {"thicknesses_A": {"KNbO₃": 22.2, "SrZr₀.₂₅Ti₀.₇₅O₃": 26.1}, "atoms_held": [1, 3, 6, 8, 11, 14, 17, 20, 23, 26, 29, 31, 34, 36, 39, 42, 45, 48, 51, 53, 56, 59, 63, 66, 70, 73, 76, 79, 82, 85, 89, 92, 95, 98, 102, 105, 108, 111, 115, 118], "structure_before_relaxing_A": {"symbols": ["O", "O", "O", "O", "O", "O", "O", "O", "O", "O", "O", "O", "O", "O", "O", "O", "O", "O", "O", "O", "O", "O", "O", "O", "O", "O", "O", "O", "O", "O", "O", "O", "O", "Nb", "Nb", "Nb", "Nb", "Nb", "Nb", "Nb", "Nb", "Nb", "Nb", "Nb", "K", "K", "K", "K", "K", "K", "K", "K", "K", "K", "K", "O", "O", "O", "O", "O", "O", "O", "O", "O", "O", "O", "O", "O", "O", "O", "O", "O", "O", "O", "O", "O", "O", "O", "O", "O", "O", "O", "O", "O", "O", "O", "O", "O", "O", "O", "O", "O", "O", "O", "Zr", "Zr", "Zr", "Ti", "Ti", "Ti", "Ti", "Ti", "Ti", "Ti", "Ti", "Ti", "Ti", "Sr", "Sr", "Sr", "Sr", "Sr", "Sr", "Sr", "Sr", "Sr", "Sr", "Sr", "Sr", "Sr"], "cell": [[5.524, 0.0, 0.0], [0.0, 5.524, 0.0], [-1e-05, -0.000208, 48.284561]], "positions": [[1.378043, 1.383727, 48.283627], [1.378053, 1.383935, 8.0637], [1.378053, 1.383935, 16.128334], [4.140053, 1.378065, 8.065568], [4.140053, 1.378065, 16.130202], [1.383937, 4.145727, 48.283627], [1.383947, 4.145935, 8.0637], [1.383947, 4.145935, 16.128334], [4.145947, 4.140065, 8.065568], [4.145947, 4.140065, 16.130202], [0.001094, 0.00026, 2.016159], [0.001094, 0.00026, 10.080793], [0.001094, 0.00026, 18.145427], [2.760906, 2.76226, 2.016159], [2.760906, 2.76226, 10.080793], [2.760906, 2.76226, 18.145427], [1.378053, 1.383935, 4.033251], [1.378053, 1.383935, 12.097885], [1.378053, 1.383935, 20.162519], [4.140053, 1.378065, 4.031383], [4.140053, 1.378065, 12.096017], [4.140053, 1.378065, 20.160651], [1.383947, 4.145935, 4.033251], [1.383947, 4.145935, 12.097885], [1.383947, 4.145935, 20.162519], [4.145947, 4.140065, 4.031383], [4.145947, 4.140065, 12.096017], [4.145947, 4.140065, 20.160651], [5.522906, 5.52374, 6.048476], [5.522906, 5.52374, 14.11311], [2.763094, 2.76174, 6.048476], [2.763094, 2.76174, 14.11311], [2.763094, 2.76174, 22.177744], [0.0, 0.0, -0.0], [0.0, 0.0, 8.064634], [0.0, 0.0, 16.129268], [2.762, 2.762, 8.064634], [2.762, 2.762, 16.129268], [0.0, 0.0, 4.032317], [0.0, 0.0, 12.096951], [0.0, 0.0, 20.161585], [2.762, 2.762, 4.032317], [2.762, 2.762, 12.096951], [2.762, 2.762, 20.161585], [2.762119, 2.6e-05, 2.016159], [2.762119, 2.6e-05, 10.080793], [2.762119, 2.6e-05, 18.145427], [5.523881, 2.762026, 2.016159], [5.523881, 2.762026, 10.080793], [5.523881, 2.762026, 18.145427], [2.761881, -2.6e-05, 6.048476], [2.761881, -2.6e-05, 14.11311], [0.000119, 2.761974, 6.048476], [0.000119, 2.761974, 14.11311], [0.000119, 2.761974, 22.177744], [1.136424, 1.71961, 24.185635], [1.136421, 1.719546, 32.218502], [1.136418, 1.719482, 40.251369], [3.804376, 1.136407, 24.186375], [3.804372, 1.136343, 32.219242], [3.80437, 1.136279, 40.252109], [3.804376, 1.136423, 0.000415], [1.719624, 4.387561, 24.185545], [1.71962, 4.387497, 32.218412], [1.719618, 4.387433, 40.251279], [4.387574, 3.804358, 24.186285], [4.387572, 3.804294, 32.219152], [4.387568, 3.80423, 40.252019], [4.387575, 3.804374, 0.000325], [0.000551, -0.000102, 26.262934], [0.000548, 5.523834, 34.295801], [0.000545, 5.52377, 42.328668], [2.761476, 2.762077, 26.216464], [2.761472, 2.762013, 34.249331], [2.76147, 2.761949, 42.282198], [1.470504, 1.292545, 28.202688], [1.4705, 1.292481, 36.235555], [1.470498, 1.292417, 44.268422], [4.231402, 1.470454, 28.201981], [4.231398, 1.47039, 36.234848], [4.231396, 1.470326, 44.267715], [1.292594, 4.05345, 28.202806], [1.292592, 4.053386, 36.235673], [1.292588, 4.053322, 44.26854], [4.053492, 4.231359, 28.202099], [4.053489, 4.231295, 36.234966], [4.053486, 4.231231, 44.267833], [5.523448, 7.1e-05, 22.108986], [5.523445, 7e-06, 30.141853], [5.523442, -5.7e-05, 38.17472], [5.523439, -0.000121, 46.207587], [2.76252, 2.761828, 30.188323], [2.762516, 2.761764, 38.22119], [2.762514, 2.7617, 46.254057], [-0.0, -1.6e-05, 24.18596], [-3e-06, -8e-05, 32.218827], [-6e-06, -0.000144, 40.251694], [2.762, 2.761984, 24.18596], [2.761996, 2.76192, 32.218827], [2.761994, 2.761856, 40.251694], [2.762, 2.762, 0.0], [-3e-06, -4.8e-05, 28.202393], [-6e-06, -0.000112, 36.23526], [-9e-06, -0.000176, 44.268127], [2.761998, 2.761952, 28.202393], [2.761994, 2.761888, 36.23526], [2.761992, 2.761824, 44.268127], [2.761922, -7.6e-05, 26.270438], [2.761918, -0.00014, 34.303305], [2.761916, 5.523796, 42.336172], [7.1e-05, 2.761952, 26.270429], [6.8e-05, 2.761888, 34.303296], [6.5e-05, 2.761824, 42.336163], [2.762077, 4.4e-05, 22.101482], [2.762074, -2e-05, 30.134349], [2.76207, -8.4e-05, 38.167216], [2.762067, -0.000148, 46.200083], [5.523924, 2.761952, 30.134358], [5.523922, 2.761888, 38.167225], [5.523919, 2.761824, 46.200092]]}, "structure_after_relaxing_A": {"symbols": ["O", "O", "O", "O", "O", "O", "O", "O", "O", "O", "O", "O", "O", "O", "O", "O", "O", "O", "O", "O", "O", "O", "O", "O", "O", "O", "O", "O", "O", "O", "O", "O", "O", "Nb", "Nb", "Nb", "Nb", "Nb", "Nb", "Nb", "Nb", "Nb", "Nb", "Nb", "K", "K", "K", "K", "K", "K", "K", "K", "K", "K", "K", "O", "O", "O", "O", "O", "O", "O", "O", "O", "O", "O", "O", "O", "O", "O", "O", "O", "O", "O", "O", "O", "O", "O", "O", "O", "O", "O", "O", "O", "O", "O", "O", "O", "O", "O", "O", "O", "O", "O", "Zr", "Zr", "Zr", "Ti", "Ti", "Ti", "Ti", "Ti", "Ti", "Ti", "Ti", "Ti", "Ti", "Sr", "Sr", "Sr", "Sr", "Sr", "Sr", "Sr", "Sr", "Sr", "Sr", "Sr", "Sr", "Sr"], "cell": [[5.524, 0.0, 0.0], [0.0, 5.524, 0.0], [-1e-05, -0.000208, 48.284561]], "positions": [[1.370481, 1.391705, 48.152414], [1.378053, 1.383935, 8.0637], [1.372752, 1.380245, 16.125619], [4.140053, 1.378065, 8.065568], [4.144405, 1.372969, 16.12529], [1.396041, 4.13728, 48.15376], [1.383947, 4.145935, 8.0637], [1.379835, 4.150616, 16.124161], [4.145947, 4.140065, 8.065568], [4.151582, 4.143362, 16.126914], [0.000362, -0.001126, 1.958782], [0.001094, 0.00026, 10.080793], [0.001158, -4e-06, 18.146263], [2.762083, 2.761196, 2.000488], [2.760906, 2.76226, 10.080793], [2.761604, 2.761689, 18.119746], [1.373767, 1.376552, 4.002427], [1.378053, 1.383935, 12.097885], [1.524064, 1.237213, 20.195025], [4.149464, 1.375358, 4.002068], [4.140053, 1.378065, 12.096017], [4.247792, 1.487003, 20.152487], [1.375607, 4.150508, 4.002678], [1.383947, 4.145935, 12.097885], [1.277009, 4.036253, 20.154264], [4.149078, 4.150296, 4.002265], [4.145947, 4.140065, 12.096017], [4.000897, 4.285522, 20.193275], [5.523535, 5.524164, 6.031449], [5.522906, 5.52374, 14.11311], [2.762685, 2.761989, 6.061635], [2.763094, 2.76174, 14.11311], [2.76451, 2.760826, 22.138647], [0.008139, 0.016083, 0.059909], [-0.0, 0.0, 8.064634], [7.7e-05, -0.000187, 16.077423], [2.762, 2.762, 8.064634], [2.762168, 2.76182, 16.164895], [0.001037, -0.000121, 4.093037], [0.0, 0.0, 12.096951], [-0.000158, -0.000367, 20.091383], [2.763147, 2.761768, 3.923537], [2.762, 2.762, 12.096951], [2.762088, 2.761465, 20.232465], [2.764213, 0.002588, 1.960663], [2.762119, 2.6e-05, 10.080793], [2.762079, 0.000183, 18.111485], [5.526562, 2.766301, 1.960864], [5.523881, 2.762026, 10.080793], [5.524416, 2.761849, 18.119326], [2.762243, 9.7e-05, 6.039549], [2.761881, -2.6e-05, 14.11311], [0.000251, 2.762057, 6.039688], [0.000119, 2.761974, 14.11311], [0.001023, 2.761093, 22.233703], [1.21661, 1.639818, 24.327426], [1.136421, 1.719546, 32.218502], [1.139171, 1.721735, 40.252896], [3.839246, 1.175657, 24.216126], [3.804372, 1.136343, 32.219242], [3.804379, 1.138108, 40.253209], [4.11223, 1.356687, -0.131404], [1.683609, 4.345396, 24.21225], [1.71962, 4.387497, 32.218412], [1.724852, 4.387284, 40.254636], [4.306631, 3.883435, 24.329102], [4.387572, 3.804294, 32.219152], [4.388372, 3.801252, 40.255003], [4.150719, 4.107657, -0.130009], [0.003568, -0.002028, 26.298604], [0.000548, 5.523834, 34.295801], [-0.000524, 5.524124, 42.339202], [2.759964, 2.761656, 26.262789], [2.761472, 2.762013, 34.249331], [2.761851, 2.758056, 42.294641], [1.47007, 1.29742, 28.234204], [1.4705, 1.292481, 36.235555], [1.461577, 1.302162, 44.285193], [4.224627, 1.470522, 28.225985], [4.231398, 1.47039, 36.234848], [4.218838, 1.458911, 44.284889], [1.296677, 4.051499, 28.230594], [1.292592, 4.053386, 36.235673], [1.30548, 4.059252, 44.280431], [4.052058, 4.225567, 28.232585], [4.053489, 4.231295, 36.234966], [4.062079, 4.215593, 44.280248], [5.523261, 0.000185, 22.105532], [5.522306, 0.000294, 30.155094], [5.523442, -5.7e-05, 38.17472], [5.52212, -0.009187, 46.230301], [2.762525, 2.76103, 30.207691], [2.762516, 2.761764, 38.22119], [2.762049, 2.759672, 46.261434], [-0.000459, -0.000482, 24.188372], [-3e-06, -8e-05, 32.218827], [0.000626, 0.000119, 40.269856], [2.762178, 2.761357, 24.342336], [2.761996, 2.76192, 32.218827], [2.76265, 2.761528, 40.227048], [2.772967, 2.783481, -0.095811], [1.4e-05, -0.000954, 28.205835], [-6e-06, -0.000112, 36.23526], [0.002753, 0.000699, 44.317701], [2.761659, 2.761092, 28.261714], [2.761994, 2.761888, 36.23526], [2.764594, 2.763299, 44.232488], [2.760372, -0.000516, 26.277404], [2.761918, -0.00014, 34.303305], [2.764251, 5.523887, 42.353415], [-0.001399, 2.76183, 26.301768], [6.8e-05, 2.761888, 34.303296], [0.001115, 2.760285, 42.353457], [2.761784, 0.000102, 22.234811], [2.761585, -0.000485, 30.143609], [2.76207, -8.4e-05, 38.167216], [2.765735, 0.00585, 46.24026], [5.523391, 2.761413, 30.145555], [5.523922, 2.761888, 38.167225], [5.528053, 2.766523, 46.240309]]}}, "run_times": ["r²SCAN relaxation of a strained layer in the DFT code, 4 runs (20 atoms): 18 to 154 s each on 16 vCPUs (AMD EPYC, Intel Xeon).", "r²SCAN bands and permittivity of a strained layer in the DFT code, 2 runs (20 atoms): 104 to 134 s each on 16 vCPUs (AMD EPYC, Intel Xeon).", "r²SCAN, HSE06, dielectric-dependent hybrid and spin–orbit levels of a strained layer in the DFT code, 2 runs (20 atoms): 104 to 127 s each on 16 vCPUs (AMD EPYC).", "r²SCAN relaxation of the superlattice (120 atoms): 497 s on 16 vCPUs (Intel Xeon)."]}